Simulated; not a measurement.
{"formula": "ScHfCu", "space_group": "C2/m", "property": "a calculation that gave no result", "of": {"calculation": "magnetocrystalline anisotropy", "settings": {"functional": "r2SCAN", "self-consistent": false}}, "method": {"name": "magnetocrystalline anisotropy, for the crystal as relaxed in r²SCAN", "program": "dft"}, "caution": "The crystal's structure or ground state is in some doubt; see the notes after the results.", "structure": {"cell": {"a": 11.64, "b": 3.177, "c": 6.397, "beta": 106.05}, "sites": [["Sc", "4i", 0.353, 0, 0.1794], ["Hf", "4i", 0.3457, 0, 0.6671], ["Cu", "2a", 0, 0, 0], ["Cu", "2c", 0, 0, 0.5]], "relaxed_in": "r²SCAN", "starting_structure": "a calculated one from the Alexandria database"}, "ground_state": {"method": "r²SCAN", "program": "dft", "energy_above_hull_meV_per_atom": 78, "magnetic_order": "ferromagnetic", "kind_of_order_is_decided_in_this_method": false}, "notes_on_the_results": {"notes": ["The anisotropy is not settled, since the spins' response to spin–orbit coupling could not be solved.", "The remaining notes are on the crystal's structure and ground state.", "The magnetic order is undecided, since the lowest states are too close to rank with confidence. DFT often gives a metal weak moments that the real one lacks, so this one's may not be real."]}, "run_times": {"this_calculation": ["r²SCAN single point with force-theorem magnetic anisotropy, stopped by an error (6 atoms, 432 k-points, spin-polarised): 41 s on 16 vCPUs (Intel Xeon)."]}}